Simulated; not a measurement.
{"material": "amorphous Al₈₂Hf₁₈ oxynitride with 48% N", "nominal_atomic_percent": {"Al": 35.93, "Hf": 7.89, "N": 26.97, "O": 29.22}, "how_its_cells_were_made": "The learned potential PET-MAD-S 1.6 cooled 6 melts of about 100 atoms (starting temperature 3700 to 4400 K) at 81 to 260 K/ps, with its pressure corrected to DFT's, to 45% of their starting temperature, and then to 300 K in a few ps. VASP, in r²SCAN+rVV10 without spin, then relaxed each glass's atoms and volume at 0 K. Springs kept the hot anions from pairing. So fast a quench leaves more disorder than a real glass has, and the composition may really crystallise or unmix.", "cell": "Number 5 of 6. One cell's values scatter about the glass's.", "atoms_in_the_cell": {"Al": 34, "Hf": 8, "N": 26, "O": 28}, "structure": {"method": "A learned potential's quench, last relaxed in r²SCAN+rVV10 by our DFT code.", "cubic_cell_side_angstrom": 10.248, "positions_angstrom": {"Al": [[7.99, 2.75, 5.26], [7.36, 9.98, 4.24], [0.44, 3.89, 4.89], [4.73, 0.44, 3.89], [2.26, 6.39, 6.37], [9.87, 2.83, 2.16], [5.51, 4.74, 6.0], [4.9, 5.53, 1.21], [4.26, 7.0, 8.76], [0.75, 5.94, 8.51], [7.96, 6.02, 7.89], [7.99, 10.2, 6.7], [3.62, 5.92, 3.86], [6.9, 3.15, 0.84], [5.84, 10.01, 8.72], [6.82, 10.24, 1.37], [3.11, 3.58, 6.12], [2.12, 4.0, 1.81], [2.73, 8.75, 4.1], [1.97, 8.76, 8.53], [3.87, 0.71, 6.36], [5.11, 3.18, 3.85], [9.21, 3.27, 7.69], [3.98, 9.0, 0.69], [1.4, 0.1, 1.82], [9.93, 8.47, 7.5], [10.18, 9.74, 4.5], [9.31, 5.14, 0.02], [0.48, 6.54, 4.15], [5.25, 8.01, 2.82], [5.84, 2.6, 7.97], [1.04, 2.56, 10.11], [3.62, 4.19, 8.99], [2.24, 1.77, 3.99]], "Hf": [[4.2, 1.71, 0.84], [7.66, 4.8, 3.22], [1.93, 7.12, 1.24], [9.27, 0.36, 9.93], [0.93, 0.95, 7.24], [6.92, 7.69, 10.02], [9.21, 8.09, 2.28], [5.42, 7.84, 6.01]], "N": [[2.99, 7.91, 9.77], [5.22, 6.87, 4.25], [1.15, 7.39, 7.43], [2.84, 3.06, 0.11], [3.16, 5.51, 2.02], [5.66, 8.21, 8.39], [4.04, 4.39, 4.77], [5.35, 10.2, 0.23], [5.85, 4.06, 2.09], [9.81, 9.96, 6.3], [1.52, 0.03, 3.72], [6.07, 9.76, 3.01], [5.5, 7.33, 1.13], [10.24, 2.11, 8.67], [2.39, 1.89, 5.89], [6.69, 3.95, 4.81], [3.87, 1.82, 2.88], [0.24, 1.38, 1.12], [0.37, 9.63, 8.82], [3.4, 8.44, 2.4], [1.21, 3.19, 3.3], [9.45, 4.94, 8.29], [4.5, 3.72, 7.39], [2.21, 6.97, 4.61], [8.13, 9.08, 0.71], [4.09, 9.46, 5.2]], "O": [[9.7, 2.86, 5.99], [0.38, 6.47, 2.4], [2.67, 10.13, 7.6], [8.69, 2.96, 3.5], [7.49, 2.93, 7.35], [2.81, 0.26, 0.74], [6.55, 5.96, 6.81], [8.44, 4.04, 1.19], [4.64, 5.47, 9.67], [7.11, 8.97, 5.72], [5.76, 2.77, 9.77], [8.84, 9.94, 3.32], [8.46, 7.69, 7.92], [9.87, 8.02, 4.31], [0.31, 6.46, 10.15], [5.16, 0.96, 7.64], [2.24, 5.09, 8.48], [1.64, 4.67, 6.0], [0.69, 8.8, 1.41], [7.89, 6.66, 2.52], [3.89, 6.74, 7.0], [7.64, 5.89, 9.73], [9.61, 5.24, 4.54], [7.66, 1.06, 5.35], [7.62, 0.21, 8.41], [5.08, 1.7, 5.07], [7.58, 1.54, 1.06], [0.53, 4.01, 0.83]]}}, "density": {"method": "The volume that VASP's r²SCAN+rVV10 gave after the learned potential's quench.", "known_error": "It was 4% from the measured density (root mean square) in 45 oxide glasses and dense films.", "g_per_cm3": 4.87}, "thermal_conductivity": {"method": "Calculated by the harmonic theory of Allen and Feldman, in r²SCAN+rVV10 without spin, by our plane-wave PAW DFT code. That relaxed the cell's atoms again at its volume, to 0.003 eV/Å, and found its force constants by perturbation theory, at 500 eV and Γ. They were interpolated to 4×4×4 wavevectors, with the long-ranged forces of the Born charges. A mode's diffusivity sums its couplings to the others by the heat flux, and we gave that sum's delta function a Gaussian's standard deviation of 1.6 meV, which is four spacings of the lower half of the modes. The modes have Bose–Einstein statistics, and the structure is frozen at every temperature. Anharmonicity, the long free paths of sound waves, any electrons' heat and a film's interfaces are left out.", "known_error": "It usually reads low, and it failed its check on films. For about 55 bulk oxide glasses at room temperature, it gave a median 0.8 of the measured value, and 0.65 to 1.1 for eight in ten. About a quarter of those were measured as diffusivities, which we multiplied by our own heat capacities. For 19 oxide and nitride films the median was 0.8 too, but that range was 0.5 to 1.6, and it predicted the changes between one laboratory's films no better than assuming none. In–Zn and In–Ga–Zn oxides read 0.45 to 0.75, and no oxide of Hf or Zr could be checked. Other temperatures are nearly unchecked, and the cold values can be much lower still, as Si₃N₄'s was at 100 K.", "at_300_k_w_per_m_k": 1.11, "along_x_y_and_z_at_300_k_w_per_m_k": [1.1, 1.12, 1.1], "by_temperature_w_per_m_k": {"100 K": 0.409, "150 K": 0.654, "200 K": 0.85, "250 K": 0.997, "300 K": 1.11, "400 K": 1.25, "500 K": 1.33, "600 K": 1.38}}, "dielectric_response": {"method": "Perturbation theory in r²SCAN+rVV10 by our DFT code, on a shifted 2×2×2 mesh, with the ions' part from the harmonic modes at Γ. One soft mode can dominate that part in a cell.", "known_error": "These weren't themselves checked against measurements. In 356 oxide cells both constants were a median 2% above those of a method in VASP, whose static constant erred by about 25% against measured oxides. That one was 1.6 to 1.8 times too high for five of nine films with much La or Zr, and only 0.4 to 0.6 of the four highest measured constants, those of Nb₂O₅, SrTa₂O₆, LaLuO₃ and a bismuth borate.", "electronic_dielectric_constant": 4.09, "static_dielectric_constant": 13.1, "mean_born_charges_e": {"Al": 2.72, "Hf": 4.49, "N": -2.59, "O": -2.19}}, "notes_on_the_results": {"remarks": ["1 of the 6 melts showed Bragg peaks at first, and ended amorphous only when cooled again, faster."]}, "run_times": ["r²SCAN+rVV10 relaxation, perturbation theory with a field and Allen–Feldman sums in our DFT code (96 atoms): 413 s on 16 vCPUs (AMD EPYC)."]}